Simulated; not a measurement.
{"step": "Ir(CH2CHCH2)(CO)* → Ir(CO)* + CH2CHCH2*", "face": "Ir(111)", "about": "Part of a network of reactions for the thermal atomic layer deposition of Ir on itself. The slab was cut from the crystal at rev-vdW-DF2's lattice (a = 3.859 Å), and is 11.1 Å thick, with its lowest 67% of atoms held. In rev-vdW-DF2's tests of this slab with Cl, CO and an adatom, a finer k-mesh than the energies' moved an energy of adsorption by up to 0.02 eV (1.0%), a wider cell (where the site was the same) by 0.05 eV (2.3%), and more held layers by 0.06 eV (2.9%), where the percentages are of those energies' mean size.", "method": "Plane-wave PAW DFT in our DFT code. rev-vdW-DF2 made the structures and vibrations, from starts that learned potentials proposed, and r²SCAN+rVV10, optB88-vdW and RPBE are single points on those structures. optB88-vdW is close kin to rev-vdW-DF2, so their agreement shows little, and RPBE has no dispersion, so it binds large fragments too weakly. A star marks what is adsorbed. Each fragment is alone in its cell on a clean face, where a film that grows is crowded and rough. Energies are electronic, with no zero-point energy unless they say so. The slab is Ir96, with its lowest 64 atoms held, in a cell of 1.03 nm² by 27.5 Å, with a dipole correction. Its k-mesh is 2×2 shifted for structures and 3×3 shifted for energies, which are extrapolated from a Gaussian smearing of 0.2 eV. Each energy had a search for lower electronic states. rev-vdW-DF2's also tested for a magnet, and the other methods have spin only where it found one. Wavenumbers are with the slab held still, so by the reduced mass the stretch of a bond to one of its atoms is too low, by up to about half where that atom is much the lighter. Reactants and products are each at their lowest found, and apart, from runs that aren't among those timed here. Atoms count as bonded within 1.22 times the sum of their covalent radii plus 0.1 Å, and hollows of different stacking aren't told apart.", "search": "The learned potential PET-MAD began 32 scans, and refined the lowest, which it also tried at 24 other places. Another learned potential climbed from 32 copies of the lowest tops. DFT tried 4 of the lowest paths, and a lower one may exist. Moves between sites and conformers are taken to be faster than the step. One calculator jumped between all these structures, which is the likely cause of any warning on its trajectory's energy.", "known_errors": ["Against 15 barriers of small molecules on Ru, Rh, Ir and NiAl, derived from measurements (three are those of functionals that match molecular beams, one of them RPBE), the mean absolute error was 0.41 eV (46% of the mean size) in rev-vdW-DF2, 0.50 (55%) in r²SCAN+rVV10, 0.35 (39%) in optB88-vdW and 0.16 (18%) in RPBE. On average rev-vdW-DF2 put the 7 from the gas 0.56 eV (77%) too low, the 5 splittings on the surface 0.29 eV (31%) too low and the 3 recombinations 0.28 eV (22%) too high. In rev-vdW-DF2, 29 differences between them of over 0.2 eV (0.87 on average) were 58% off, and 86% had the right sign. So rev-vdW-DF2 missed our pass mark (0.2 eV and 25%, with differences under 50% off and 85% right in sign). RPBE met it. Trends between faces are barely tested. No measured case had a halogen, a precursor or a large ligand, or was on Mo or a silicide.", "In all 26 whole reactions that were checked against tabulated enthalpies (of metal halides, carbonyls and RuO₄), all four methods put the way from the gaseous precursor to the film too far uphill, by a mean 1.6 to 1.9 eV a molecule (47% to 57% of the mean size). Their spread doesn't show this error, and how it's shared among the steps is unknown.", "A random 162 steps were searched again on PET-MAD alone, about three times as hard and from another seed. In rev-vdW-DF2 its top was over 0.1 eV lower (about 14% of a typical barrier) in 24, and that much higher in 11. Only 10 of the lower ones were converged saddles that lead to the products, and those were at most 0.5 eV lower.", "As a test of the program alone, VASP made r²SCAN+rVV10 single points on the same structures for 1099 steps of smaller fragments without spin. Its barriers differed from our DFT code's by a mean 0.004 eV (0.6% of their mean size), and by at most 0.03."], "outcome": "The top is a saddle that was converged on DFT's forces, with a negative curvature along its mode. DFT relaxations from its two sides gave the structures before and after it. Those could stop at 0.05 eV/Å, so either may be a shelf and no true minimum.", "top_above_the_reactants_eV": {"rev-vdW-DF2": 0.62, "r²SCAN+rVV10": 0.61, "optB88-vdW": 0.63, "RPBE": 0.92, "range": "0.31 eV, 45% of their mean size (0.02 eV without RPBE)"}, "reaction_energy_eV": {"rev-vdW-DF2": 0.28, "r²SCAN+rVV10": 0.27, "optB88-vdW": 0.28, "RPBE": 0.48, "range": "0.21 eV, 64% of their mean size (0.01 eV without RPBE)", "signs": "agree"}, "rates": {"about": "By transition-state theory, at kT/h over the highest in free energy of the top and the two sides, with no tunnelling, diffusion or count of equivalent paths. Where two fragments meet, a constant is per site, and is to be multiplied by both coverages. The adsorbate's atoms vibrate harmonically on a rigid slab, with imaginary modes and those under 50 cm⁻¹ raised to that, which understates the entropy of what is loosely bound.", "°C": [200, 300, 400], "forward": {"rev-vdW-DF2_zero_point_change_to_the_top_eV": -0.06, "rev-vdW-DF2_prefactor_over_the_top_at_300_°C_per_s": "1.5e+12", "log10_rate_constant_per_s": {"rev-vdW-DF2": [6.2, 7.2, 8.0], "r²SCAN+rVV10": [6.3, 7.3, 8.1], "optB88-vdW": [6.1, 7.2, 7.9], "RPBE": [3.0, 4.6, 5.8], "range": [3.3, 2.7, 2.3], "range_without_RPBE": [0.2, 0.1, 0.2]}}, "backward": {"rev-vdW-DF2_zero_point_change_to_the_top_eV": -0.04, "rev-vdW-DF2_prefactor_over_the_top_at_300_°C_per_s": "5.4e+11", "log10_rate_constant_per_s": {"rev-vdW-DF2": [8.6, 9.1, 9.5], "r²SCAN+rVV10": [8.5, 9.1, 9.5], "optB88-vdW": [8.5, 9.0, 9.4], "RPBE": [7.5, 8.3, 8.8], "range": [1.1, 0.8, 0.7], "range_without_RPBE": [0.1, 0.1, 0.1]}}}, "in_rev-vdW-DF2": {"apart": {"Ir(CH2CHCH2)(CO)*": "Ir to 3 Ir; C to 1 Ir", "Ir(CO)*": "Ir to 3 Ir", "CH2CHCH2*": "C to 1 Ir (×2)"}, "along_the_path": {"before": {"eV_against_the_top_on_the_structures_mesh": -0.19, "parting_Ir1–C2_Å": 2.25, "bonded": "Ir to 3 Ir; C to 1 Ir (×3)"}, "top": {"eV_against_the_top_on_the_structures_mesh": 0.0, "parting_Ir1–C2_Å": 2.79, "bonded": "Ir to 3 Ir; C to 1 Ir (×3)"}, "after": {"eV_against_the_top_on_the_structures_mesh": -0.22, "parting_Ir1–C2_Å": 3.32, "bonded": "Ir to 3 Ir; C to 1 Ir (×3)"}}, "at_the_top": {"bonds_to_the_slab_Å": {"Ir1–Ir(s)": [2.49, 2.55, 2.77], "C2–Ir(s)": [2.11], "C5–Ir(s)": [2.27], "C7–Ir(s)": [2.17]}, "own_bonds_Å": {"Ir1–H4": 1.97, "C2–H4": 1.16, "C2–C5": 1.48, "C5–C7": 1.42, "Ir1–C10": 1.84, "C10–O11": 1.16}, "bader_charge_e": -0.08, "bader_charges_e": {"Ir1": 0.18, "C2": -0.12, "C5": -0.07, "C7": -0.09, "C10": 0.91, "O11": -1.09}, "work_function_eV": {"clean": 5.75, "with_it": 5.12}, "d_band_centre_of_the_bonded_atoms_when_clean_eV": -2.13, "largest_move_of_a_slab_atom_Å": 0.22, "wavenumbers_cm-1": "38i 32 56 102 115 141 152 167 350 364 407 418 434 519 525 694 781 884 902 950 960 1104 1107 1193 1335 1355 1435 1959 2264 2985 2999 3003 3095", "structure_Å": "Ir1 0.00 0.00 2.01; C2 -2.57 -1.05 2.22; H3 -2.81 -2.00 2.71; H4 -1.68 -0.63 2.82; C5 -3.68 -0.06 2.23; H6 -4.67 -0.48 2.45; C7 -3.52 1.35 2.35; H8 -4.36 1.93 2.72; H9 -2.53 1.75 2.59; C10 0.89 1.01 3.26; O11 1.52 1.68 3.97; Ir(s) 0.49 -1.50 0.00; Ir(s) -0.97 1.08 -0.02; Ir(s) 1.74 0.93 0.07; Ir(s) -2.28 -1.42 0.16; Ir(s) -3.73 0.98 0.22"}}, "run_times": ["a search for a fragment's poses with the learned potential PET-MAD (107 atoms): 1,424 s on 16 vCPUs (AMD EPYC).", "a search for a step's saddles with the learned potential PET-MAD (107 atoms): 2,855 s on 16 vCPUs (AMD EPYC).", "rev-vdW-DF2 search for a saddle and its ends in our DFT code, with the learned potential PET-MAD choosing the steps, 2 runs (107 atoms): 863 to 1,152 s each on 16 vCPUs (AMD EPYC).", "rev-vdW-DF2 relaxation of a slab in our DFT code (96 atoms): 58 s on 16 vCPUs (AMD EPYC).", "rev-vdW-DF2 single point on a slab in our DFT code, with a search for lower electronic states, 3 runs (96 to 107 atoms): 30 to 629 s each on 16 vCPUs (AMD EPYC, Intel Xeon).", "r²SCAN+rVV10 single point on a slab in our DFT code, with a search for lower electronic states, 2 runs (96 to 107 atoms): 206 to 406 s each on 16 vCPUs (AMD EPYC).", "optB88-vdW single point on a slab in our DFT code, with a search for lower electronic states, 2 runs (96 to 107 atoms): 52 to 139 s each on 16 vCPUs (AMD EPYC).", "RPBE single point on a slab in our DFT code, with a search for lower electronic states, 2 runs (96 to 107 atoms): 39 to 96 s each on 16 vCPUs (AMD EPYC).", "searches for saddles and their ends with a learned potential, and not DFT (107 atoms): 16 s on one shared H100.", "rev-vdW-DF2 force constants of an adsorbate by finite differences in our DFT code, 2 runs (107 atoms): 1,176 to 1,293 s each on 16 vCPUs (AMD EPYC)."]}